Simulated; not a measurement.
{"formula": "Mn7AuN2", "space_group": "P4/mmm", "property": "magnetic moments under pressure", "method": {"name": "r²SCAN, from cells of slightly less and more volume with the shape and atoms relaxed, at 0 K", "program": "dft", "known_error": "In our tests of r²SCAN on three strongly magnetic metals, the net moment's fall with pressure was within 12% of the measured one in two of them, but three times too small in YFe₂, and in 29 crystals whose d ln m/d ln V was 1 or more, another meta-GGA found no magnetic order in half, and typically differed by a factor of two in the rest."}, "notes": ["r²SCAN can give V, Cr or Mn moments that are too large, or that the real metal lacks, and may then make it far too soft. In one test, on ten metals in which a third or more of the atoms were of those elements and had at least 1 μB, three bulk moduli were 24 to 43% below the measured ones, and the rest within 18%.", "The values leave out spin–orbit coupling.", "The remaining notes are on the crystal's structure and ground state.", "r²SCAN can give a metal moments that are too large, or that the real one lacks, and can choose the wrong order.", "r²SCAN's large moments on Mn made several metals' volumes over 5% too large in our tests."], "structure": {"cell": {"a": 3.996, "c": 7.992}, "sites": [["Mn", "1a", 0, 0, 0], ["Mn", "1b", 0, 0, 0.5], ["Mn", "1c", 0.5, 0.5, 0], ["Mn", "4i", 0, 0.5, 0.2484], ["Au", "1d", 0.5, 0.5, 0.5], ["N", "2g", 0, 0, 0.2492]], "relaxed_in": "r²SCAN", "starting_structure": "a calculated one, made by putting other elements into a structure from the Materials Project or the Crystallography Open Database and relaxing it with the learned potential PET-OMat"}, "values": {"log_moment_slope_with_log_volume": 0.56, "hydrostatic_bulk_modulus_GPa": 141}, "ground_state": {"method": "r²SCAN", "program": "dft", "energy_above_hull_meV_per_atom": 0, "magnetic_order": "ferrimagnetic"}, "notes_on_the_results": {"notes": ["With 2% less and more volume (steps of 0.02 in ln V), and the shape and atoms relaxed, in the same magnetic order, the pressure changes by +2.95 and −2.71 GPa, which is a bulk modulus of 141 GPa. Each 1% of volume changes a by 0.33% and c by 0.33%.", "The integral of the spin density's size, which is 2.73 μB per atom, changes by −1.14% when squeezed and by +1.11% when stretched, so d ln m/d ln V is 0.56. The net moment changes by −0.108 and +0.105 μB per formula unit."]}, "run_times": {"this_property": ["r²SCAN relaxation in a fixed cell, 5 runs (10 atoms, 648 k-points, spin-polarised): from 16 s (2 steps) to 24 s (4 steps) on 16 vCPUs, summing to 99 s."]}}